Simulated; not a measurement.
{"formula": "BaIrGa3", "space_group": "Imma", "property": "plasma frequency and Fermi velocity", "method": {"name": "r²SCAN", "program": "The DFT code and BoltzTraP2 26.3.1", "known_error": "In our tests on 28 metals, its plasma frequencies missed the measured ones by 13% in the median and were mostly too high, most of all in the magnets Fe and FeSn, at 1.7 and 2.6 times the measured."}, "notes": ["BoltzTraP2 interpolated the bands from 188 irreducible k-points. The sums over the Fermi surface are at 300 K, without spin–orbit coupling. The plasma frequency is Drude's, unscreened. All electrons are taken to have one mean free path λ, which isn't calculated. Correlations that make electrons heavier are left out."], "structure": {"cell": {"a": 6.267, "b": 9.711, "c": 7.294}, "sites": [["Ba", "4e", 0, 0.25, 0.4039], ["Ir", "4a", 0, 0, 0], ["Ga", "4e", 0, 0.25, 0.9189], ["Ga", "8g", 0.25, 0.5528, 0.25]], "relaxed_in": "r²SCAN", "starting_structure": "a calculated one from the Open Quantum Materials Database"}, "values": {"plasma_frequency_eV": 1.83, "rms_fermi_velocity_1e5_m_per_s": 3.23, "resistivity_times_mean_free_path_1e-16_ohm_m2": 49.1, "lowest_plasma_frequency_eV": 1.8, "highest_plasma_frequency_eV": 1.87, "resistivity_times_mean_free_path_along_best_axis_1e-16_ohm_m2": 47.2, "resistivity_times_mean_free_path_along_worst_axis_1e-16_ohm_m2": 51.5}, "ground_state": {"method": "r²SCAN", "program": "dft", "energy_above_hull_meV_per_atom": 0, "magnetic_order": "none"}, "notes_on_the_results": {"notes": ["The plasma frequency is 1.87 eV along b, 1.84 along c and 1.80 along a, with a root mean square of 1.83. On their own k-mesh, these sums have 0.27 states per eV and atom at the Fermi level.", "The resistivity times λ is 47.2 × 10⁻¹⁶ Ω m² along b, 48.8 along a and 51.5 along c, with a harmonic mean of 49.1."]}, "run_times": {"this_property": ["r²SCAN single point with band energies, 3 runs (10 atoms, 192 k-points): from 12 s (bands at 72 k-points) to 18 s (bands at 320 k-points) on 16 vCPUs (AMD EPYC), summing to 43 s.", "BoltzTraP2, band interpolation and Boltzmann transport, 2 runs (10 atoms, 4 bands): 2 s (72 irreducible k-points) and 4 s (188 irreducible k-points) on 4 vCPUs (Intel Xeon).", "Together these used 12 vCPU-minutes."]}}